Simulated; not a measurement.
{"formula": "Tl3SbS3", "space_group": "R3m", "property": "point defect", "of": {"defect": "interstitial H"}, "method": {"name": "r²SCAN+rVV10 supercell at one k-point, searched from several starting structures in PBEsol, corrected for its size, and set against HSE06's band edges", "program": "VASP 6.6.1, with our DFT code for the band edges and the permittivity, and pydefect 0.10.1 for the correction", "known_error": "Hydrogen's levels were 0.07 eV from measured ones on average in eight semiconductors; formation energies were 0.5 eV off for Schottky and Frenkel pairs, nearly all in halides, and a like calculation of neutral oxygen vacancies was 0.8 eV off."}, "notes": ["Charges from +3 to −1 were calculated, in a supercell of 56 atoms whose images lie 12.1 Å apart. There, at one mean-value k-point, away from Γ, VASP relaxed 16 defect structures with PBEsol, and then, with r²SCAN+rVV10, the best at each charge that the defect held. A relaxation stops, often at its first step in the second functional, once it is predicted to gain under 4 meV more in the first or 8 meV in the second, and that gain is counted. One that runs out of steps may have up to 50 meV left. The size correction (after Kumagai and Oba) uses a static permittivity of 18 to 24 by axis.", "H₂ is taken as no richer than at 1000 K and 1 bar, and all else is at 0 K. Steam and hydrogen's other gaseous compounds are counted only as solids at 0 K, so in a crystal that hydrogen reduces easily the true formation energy is higher.", "Only its likeliest places were calculated, so a lower one may have been missed. Only the nearest neighbours are listed, so longer bonds may be left out.", "The remaining notes are on the crystal's structure and ground state.", "The gap in r²SCAN+rVV10 is typically 20 to 30% too narrow, by our tests.", "With spin–orbit coupling a gap in r²SCAN+rVV10 is usually too narrow, so it needn't be nearer the real one than the gap without."], "structure": {"cell": {"a": 9.525, "c": 7.39}, "sites": [["Tl", "9b", 0.128, 0.872, 0], ["Sb", "3a", 0, 0, 0.5694], ["S", "9b", 0.13, 0.87, 0.411]], "relaxed_in": "r²SCAN+rVV10", "starting_structure": "a calculated one from the Materials Project"}, "values": {"host_band_gap_eV": 1.93, "stable_charges": [1, -1], "transition_levels": [{"charges": "+1/-1", "above_valence_band_eV": 1.36, "below_conduction_band_eV": 0.57}], "formation_energy_with_fermi_level_at_valence_band_top_eV": {"+1": 0.18, "-1": 2.9}, "formation_energy_with_fermi_level_in_mid_gap_eV": 1.15, "growth_for_these_energies": {"favours_the_defect": "most", "chemical_potentials_from_elements_at_0_K_eV": {"H": -0.71}, "in_equilibrium_with": ["H₂ gas at 1000 K and 1 bar"]}}, "ground_state": {"method": "r²SCAN+rVV10", "program": "our DFT code", "energy_above_hull_meV_per_atom": 0, "magnetic_order": "none"}, "notes_on_the_results": {"notes": ["Aligned by the mean electrostatic potential, HSE06's valence-band top lies 0.17 eV below r²SCAN+rVV10's, and its conduction-band bottom 0.18 eV above r²SCAN+rVV10's, whose gap is 1.58 eV with the supercell's settings. These values leave out spin–orbit coupling, which narrows the ground state's gap by 0.32 eV. Unless it is said below, a deep level stays put while those edges move, so its depth changes by that edge's shift.", "The level (+1/−1) takes more than one electron at once (negative U), and there the charge 0 lies 0.56 eV higher by a hydrogen-like estimate.", "At a charge of +1, it has 1 S at 1.36 Å. At a charge of −1, it has 3 Tl at 2.03 to 2.22 Å."]}, "run_times": {"this_property": ["Our DFT code, r²SCAN single point, 2 runs (7 atoms): 7 s (54 k-points) and 9 s (6×6×6 k-mesh) on 4 vCPUs (AMD EPYC).", "Our DFT code, r²SCAN single point with band energies, 3 runs (7 atoms, 54 k-points): from 7 s (bands at 12 k-points) to 13 s (bands at 62 k-points) on 4 vCPUs (AMD EPYC), summing to 32 s.", "Our DFT code, HSE06 single point with band energies (7 atoms, 54 k-points, bands at 2 k-points): 30 s on 16 vCPUs (AMD EPYC).", "Our DFT code, r²SCAN single point with band energies (7 atoms, 100 k-points, bands at 4 k-points): 7 s on 4 vCPUs (AMD EPYC).", "Our DFT code, r²SCAN DFPT Γ-point phonons, permittivity and Born charges with their ground state (7 atoms, 100 k-points, further k-points of its own for the field's response): 26 s on 16 vCPUs (AMD EPYC).", "pydefect, finite-size charge corrections, 16 runs: 2 to 3 s each on 4 vCPUs (AMD EPYC), summing to 34 s.", "Its runs, timed or not, include those on the perfect crystal, and any on an element, but not those behind its hull of competing phases."]}}